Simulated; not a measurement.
{"formula": "Na2LiSb", "space_group": "P6_3/mmc", "property": "Bader charges", "method": {"name": "r²SCAN+rVV10, with Bader's analysis of the density", "program": "our DFT code", "known_error": "In our tests on over 100 crystals, our DFT code's and VASP's mean charges of an element differed by 0.01 e in the median, and by about 0.3 e at most, in perchlorates, where our DFT code's match a calculation with all the electrons."}, "notes": ["A Bader charge is not an oxidation state: in a salt it's usually smaller, and in an alloy it also counts how the atoms share the space.", "Our own script averages the atoms' charges, and gives any maximum of the density on a bond between two like atoms of a non-metal or metalloid to those atoms.", "The values leave out spin–orbit coupling.", "The remaining notes are on the crystal's structure and ground state.", "The gap in r²SCAN+rVV10 is typically 20 to 30% too narrow, by our tests.", "With spin–orbit coupling a gap in r²SCAN+rVV10 is usually too narrow, so it needn't be nearer the real one than the gap without."], "structure": {"cell": {"a": 4.957, "c": 9.552}, "sites": [["Na", "4f", "1/3", "2/3", 0.5861], ["Li", "2b", 0, 0, 0.25], ["Sb", "2c", "1/3", "2/3", 0.25]], "relaxed_in": "r²SCAN+rVV10", "starting_structure": "a calculated one, made by putting other elements into a structure from the Materials Project or the Crystallography Open Database and relaxing it with the learned potential PET-OMat"}, "values": {"mean_charges_e": {"Na": 0.78, "Li": 0.86, "Sb": -2.43}, "mean_basin_volumes_Å3": {"Na": 11.2, "Li": 4.6, "Sb": 74.6}}, "ground_state": {"method": "r²SCAN+rVV10", "program": "our DFT code", "energy_above_hull_meV_per_atom": 0, "magnetic_order": "none"}, "run_times": {"this_property": ["Our DFT code, r²SCAN+rVV10 single point with Bader charges (8 atoms, 256 k-points): 15 s on 4 vCPUs (AMD EPYC)."]}}